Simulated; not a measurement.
{"formula": "BaSe2S", "space_group": "Cc", "property": "orbital make-up of the electronic states", "method": {"name": "r²SCAN+rVV10, with Löwdin's projections of the states", "program": "our DFT code", "known_error": "In our tests on 61 crystals, our DFT code and VASP agreed within 0.05 eV on a centre and 1 point on a share nine times in ten, but another choice of orbitals often changes a share by 10 to 60% of itself, and typically moves a centre by 0.1 eV, or by 0.3 for an early metal's d and 0.7 for a metal's p."}, "notes": ["Our DFT code projects the states on free atoms' orbitals, made orthogonal by Löwdin's method, and our own script averages over energy, so counts and shares are approximate.", "A shell's centre is the mean energy of the middle 80% of its filled states, over all its element's atoms, and its marks are the means around their 10% and 90% points. Its count includes its share of the bonds, so a formally empty shell has one too.", "Energies are from the valence-band top, and states are counted down to −17 eV. A shell may have gaps between its marks, so its centre is a mean and needn't be a level. Weight in a distant band can pull a mark far out, and the centre too.", "The shares of the highest filled and the lowest empty state are means over any states that are degenerate with them. Those within 0.3 eV can differ, since a flatter band nearby can outweigh that state.", "The rest of the states lies in shells that aren't named, such as most elements' outer s, or in no orbital, as between the atoms. Most metals' empty p shells aren't projected on, so their neighbours' counts and shares take in part of that weight.", "The empty d shell of Ba is projected on for the shares, and not for the counts.", "The d shell of Ba is wide enough to take in part of the neighbours' states, so its weight in the filled states can be too high.", "These states are calculated without spin–orbit coupling, which would split Ba 5p and Se 4p.", "The remaining notes are on the crystal's structure and ground state.", "The gap in r²SCAN+rVV10 is typically 20 to 30% too narrow, by our tests."], "structure": {"cell": {"a": 11.148, "b": 5.793, "c": 8.351, "beta": 104.11}, "sites": [["Ba", "4a", 0, 0.1491, 0], ["Se", "4a", 0.1007, 0.3601, 0.6803], ["Se", "4a", 0.4052, 0.1466, 0.8197], ["S", "4a", 0.2477, 0.1629, 0.5893]], "relaxed_in": "r²SCAN+rVV10", "starting_structure": "a calculated one from the Alexandria database"}, "values": {"filled_shells": {"Ba 5p": {"electrons_per_atom": 6.0, "centre_eV": -12.78, "lower_mark_eV": -13.4, "upper_mark_eV": -12.0}, "Se 4p": {"electrons_per_atom": 4.6, "centre_eV": -2.19, "lower_mark_eV": -5.8, "upper_mark_eV": -0.5}, "S 3p": {"electrons_per_atom": 4.4, "centre_eV": -3.4, "lower_mark_eV": -7.5, "upper_mark_eV": -0.6}}, "shares_within_0.3_eV_of_the_valence_band_top_percent": {"Se 4p": 60, "S 3p": 31, "Ba 5d": 6, "the rest": 3}, "shares_within_0.3_eV_of_the_conduction_band_bottom_percent": {"Se 4p": 42, "Ba 5d": 23, "S 3p": 19, "the rest": 16}, "shares_of_the_highest_filled_state_percent": {"Se 4p": 63, "S 3p": 29, "Ba 5d": 4, "the rest": 3}, "shares_of_the_lowest_empty_state_percent": {"Se 4p": 51, "S 3p": 22, "Ba 5d": 9, "the rest": 18}}, "ground_state": {"method": "r²SCAN+rVV10", "program": "our DFT code", "energy_above_hull_meV_per_atom": 178, "magnetic_order": "none"}, "notes_on_the_results": {"notes": ["The highest energy at which Ba 5p holds most of the states is −11.83 eV, and the next band begins 0.85 eV above that.", "The remaining notes are on the crystal's structure and ground state.", "Another structure of this formula, one from OQMD in space group P-42_1m, lies 126 meV per atom below the crystal."]}, "run_times": {"this_property": ["Our DFT code, r²SCAN+rVV10 single point with density of states, 2 runs (8 atoms, 75 k-points, 847-point k-mesh for the density of states): 43 to 83 s each on 16 vCPUs (Intel Xeon).", "Of these, the runs added for the analysis of the shells (methods run: r²SCAN+rVV10) used 11 vCPU-minutes.", "Of these, the runs added for the analysis of the band edges (methods run: r²SCAN+rVV10) used 22 vCPU-minutes.", "A calculation may also rest on runs that weren't added for it."]}}